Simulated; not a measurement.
{"property": "formation energy and charge levels of a defect in a 2D semiconductor or insulator", "host": "monolayer SnS₂ (1T)", "formula": "SnS2", "defect": "Si on a site of S", "symbol": "Si_S", "series": ["Atoms on a site of S, in monolayer SnS₂, with what is put in changing", "Monolayers with Si on the site of an anion, with the host changing"], "method": "Plane-wave PAW DFT in our DFT code, on a free-standing monolayer that repeats only in its plane, with no symmetry and no vibrations. r²SCAN+rVV10 made 85 rough relaxations in a cell of 36 sites at one k-point, from different sites, remade bonds, random moves and net spins, and from the lowest neutral shapes among 120 relaxations in the learned potential PET-MAD and in another. r²SCAN+rVV10 relaxed the lowest few at each charge in the main cell of 108 sites at Γ, and HSE06, which has no dispersion here, relaxed the lowest few of those, and each charge's shape at the next. r²SCAN+rVV10 also tried HSE06's lowest. rev-vdW-DF2 relaxed only r²SCAN+rVV10's lowest, or failing that HSE06's. Each of these three functionals has its own lattice, which is held. Forces were brought under 0.025 eV/Å. The charges from −2 to +2 were tried. The screened hybrid is a single point on HSE06's structure. It is r²SCAN with a share of exact exchange that follows the sheet's calculated screening, from 13% at short range to 100% at long range. Spin–orbit coupling is only in the values that name it, which are single points with any moment along the normal. Each listed charge's lowest state in the main cell was tested by our DFT code's search for lower electronic states. A charged cell is corrected to a lone defect by our own form of the dielectric-slab correction (after Komsa and others, Phys. Rev. X 4, 031044), with r²SCAN+rVV10's static polarisabilities and the far atoms' potentials.", "lab_check_and_known_error": "This kind missed its lab check for levels, sites and ionisation energies, and passed it for the type of doping. The levels were measured by tunnelling in Mo and W dichalcogenides on substrates, while these sheets are free, and are themselves uncertain by 0.1 to 0.35 eV. With spin–orbit shifts added, HSE06's one-electron levels missed 21 measured depths by 0.30 eV on average (14% of the gap, against a mark of 10%), mostly by being shallower, and ordered 87% of clearly different pairs rightly. Its charge transition levels missed 12 by 0.29 eV (15%), the screened hybrid's by 0.27 (14%), and both ordered only 55% rightly. HSE06 had the measured type of doping in 24 of 26 cases, and the site, shape or spin in 10 of 14, some of them measured on thicker crystals, and two hosts' ionisation energies missed by 3% on average. Before doubtful measurements were set aside those were 25 of 29, 10 of 15 and, for three hosts, 6%. No formation energy was checked against a measurement. In r²SCAN+rVV10, and mostly in Mo and W dichalcogenides, a cell about twice as large moved formation energies and levels by 0.02 eV on average (under 1% of the mean energy or gap), though a shallow carrier's can move by 0.2. In that functional VASP repeated 49 formation energies to 0.02 eV on average (0.7% of their mean size), and 99 levels to under 0.01 eV (0.3% of the gap). In 59 cases from across this kind, a search with three times the starts found an HSE06 state that was over 0.1 eV lower (4% of a typical gap) at 10 of 195 charges, by up to 0.85 eV, though at none in a Mo or W dichalcogenide.", "definitions": "A defect counts as named while its guests stay near their sites and no other atom leaves its own by most of a bond. Other defects of the same atoms, such as swaps, weren't searched in full. Charge transition levels are thermodynamic, between the lowest shapes and spins found at each charge, and include the weakly screened energy of charging a sheet in vacuum. Of the band gaps, only the screened hybrid's and G₀W₀'s have that energy too, so a level just beyond another method's edge (a negative depth) can be inside a free sheet's gap. The screened hybrid's depths can be a few tenths of an eV too large, as its gap is mostly wider than G₀W₀'s and lacks spin–orbit coupling. A substrate or a dielectric would narrow the gap, and make donors and acceptors shallower. A carrier spreads over the cell if its mean weight on the outer half of the atoms is over 60% of that on all. A charge that is only such a carrier isn't counted, and a method that doesn't hold a charge has no value for its levels. A defect that is positive at mid-gap acts as a donor, and one that is negative as an acceptor, while a neutral one may still be a deep trap. There two charges are given where a level lies within 0.1 eV, and a neutral defect's spread carrier counts as given up. The screening length is 2π times the in-plane polarisability. One-electron levels are Kohn–Sham eigenvalues above that method's valence band, aligned by the far atoms with no charge correction. They're among the ten bands on either side of the last filled one, less those that spread over the cell. Without spin or spin–orbit coupling each holds two electrons. HSE06's solid reservoirs have r²SCAN+rVV10's cells, which are scaled to its own minimum unless they hold layers, chains or molecules. In a limit that is rich in one of the host's elements, the monolayer sets the other's, and no further compound is considered. A method in which the monolayer is unstable against its elements has no such limits. Heights count from the bent sheet, and nearest atoms are in Å from the defect's middle, with z along the normal. Moments are Hirshfeld's. A small v is a vacancy.", "notes": ["In HSE06 neutral Si_S is metastable, since the same atoms are lower as another defect, which is described at the end. No barrier between them was calculated, and no other neutral value is of that form.", "Si_S(+2) bends or strains the whole cell, so its energy depends on the cell's size.", "Si_S(+1) bends or strains the whole cell, so its energy depends on the cell's size.", "At the charge 0 the atoms ended as another defect than HSE06's, or didn't settle, in r²SCAN+rVV10, rev-vdW-DF2 and r²SCAN+rVV10 with spin–orbit coupling, so those values are left out.", "The charge +3 wasn't tried, and may be stable too."], "host_values": {"lattice_constants_Å": {"HSE06": [3.66], "r²SCAN+rVV10": [3.655], "rev-vdW-DF2": [3.683]}, "bonds_in_HSE06_Å": {"Sn–S": [2.56]}, "band_gap_eV": {"HSE06": 2.52, "screened hybrid": 3.58, "r²SCAN+rVV10": 1.95, "rev-vdW-DF2": 1.48, "r²SCAN+rVV10 with spin–orbit coupling": 1.96, "G₀W₀ from r²SCAN, on HSE06's structure": 3.38}, "valence_band_from_the_vacuum_eV": {"HSE06": -7.44, "screened hybrid": -8.03, "r²SCAN+rVV10": -7.11, "rev-vdW-DF2": -6.95, "r²SCAN+rVV10 with spin–orbit coupling": -7.11}, "static_screening_length_in_r²SCAN+rVV10_Å": 46.2, "carriers_trapped_by_the_perfect_sheet": {"about": "In the same cells and methods, the sheet with no defect was searched for a pair of holes or of electrons that traps itself, from joined atoms and broken bonds, and in HSE06 for a single carrier, from a few distortions. A positive depth means that they are lower trapped than in the band, and a negative one that the state is metastable. No barrier to trapping was calculated, and none of this was checked against a measurement.", "states": [{"carriers": "two holes", "structure_in_HSE06": "Of the host's atoms, these have drawn together: S–S from 3.66 to 2.11 Å. Of the host's atoms, these have drawn apart: S–Sn from 2.56 to 3.73 Å and S–Sn from 2.56 to 3.74 Å. The sheet bends by 0.2 Å across the cell.", "transition": "(+2/0)", "above_the_valence_band_eV": {"HSE06": 0.08, "screened hybrid": 0.51, "r²SCAN+rVV10": -0.37}}]}, "formation_energy_eV_per_formula_unit": {"HSE06": -1.36, "r²SCAN+rVV10": -1.38, "rev-vdW-DF2": -1.11}}, "formation_energy_when_neutral_eV": {"caution": "Some of these results are doubtful; see the notes after them.", "from diamond-structure Si and α-S": {"HSE06": 3.26}, "on the two limits": "They are lower bounds, since a guest's own compounds with the host's elements may form first, which can raise them by several eV.", "Sn-rich, with Si from diamond-structure Si": {"HSE06": 2.58}, "S-rich, with Si from diamond-structure Si": {"HSE06": 3.26}, "notes_on_the_results": {"caution": ["At the charge 0 the same atoms were 0.7 eV lower as another defect, in HSE06, which isn't counted."]}}, "charge_with_the_Fermi_level_at_mid_gap": {"HSE06": "+1", "screened hybrid": "+1 or 0"}, "charges_stable_within_the_gap": {"HSE06": [2, 1, 0, -1], "screened hybrid": [2, 1, 0, -1, -2]}, "charge_transition_levels": [{"transition": "(+2/+1)", "caution": "Some of these results are doubtful; see the notes after them.", "from_the_vacuum_eV": {"HSE06": -6.3, "screened hybrid": -6.41, "r²SCAN+rVV10": -6.41, "rev-vdW-DF2": -6.6, "r²SCAN+rVV10 with spin–orbit coupling": -6.41}, "above_the_valence_band_eV": {"HSE06": 1.14, "screened hybrid": 1.62, "r²SCAN+rVV10": 0.7, "rev-vdW-DF2": 0.35, "r²SCAN+rVV10 with spin–orbit coupling": 0.7}, "below_the_conduction_band_eV": {"HSE06": 1.38, "screened hybrid": 1.97, "r²SCAN+rVV10": 1.25, "rev-vdW-DF2": 1.14, "r²SCAN+rVV10 with spin–orbit coupling": 1.25}, "notes_on_the_results": {"caution": ["At the charge +1 the same atoms were 0.7 eV lower as another defect, in HSE06, which isn't counted."]}}, {"transition": "(+1/0)", "caution": "Some of these results are doubtful; see the notes after them.", "from_the_vacuum_eV": {"HSE06": -6.03, "screened hybrid": -6.19}, "above_the_valence_band_eV": {"HSE06": 1.41, "screened hybrid": 1.84}, "below_the_conduction_band_eV": {"HSE06": 1.11, "screened hybrid": 1.75}, "notes_on_the_results": {"caution": ["At the charge +1 the same atoms were 0.7 eV lower as another defect, in HSE06, which isn't counted. At the charge 0 the same atoms were 0.7 eV lower as another defect, in HSE06, which isn't counted."]}}, {"transition": "(0/-1)", "caution": "Some of these results are doubtful; see the notes after them.", "from_the_vacuum_eV": {"HSE06": -5.2, "screened hybrid": -5.41}, "above_the_valence_band_eV": {"HSE06": 2.24, "screened hybrid": 2.61}, "below_the_conduction_band_eV": {"HSE06": 0.28, "screened hybrid": 0.97}, "notes_on_the_results": {"caution": ["At the charge 0 the same atoms were 0.7 eV lower as another defect, in HSE06, which isn't counted."]}}, {"transition": "(-1/-2)", "from_the_vacuum_eV": {"HSE06": -4.66, "screened hybrid": -4.64, "r²SCAN+rVV10": -4.63, "rev-vdW-DF2": -4.91, "r²SCAN+rVV10 with spin–orbit coupling": -4.63}, "above_the_valence_band_eV": {"HSE06": 2.78, "screened hybrid": 3.39, "r²SCAN+rVV10": 2.48, "rev-vdW-DF2": 2.04, "r²SCAN+rVV10 with spin–orbit coupling": 2.48}, "below_the_conduction_band_eV": {"HSE06": -0.26, "screened hybrid": 0.2, "r²SCAN+rVV10": -0.53, "rev-vdW-DF2": -0.55, "r²SCAN+rVV10 with spin–orbit coupling": -0.53}}], "agreement_of_the_methods": "HSE06 and screened hybrid agree on its charge at mid-gap, though a level lies close to there. From the vacuum, the 4 functionals' (+2/+1) levels span 0.30 eV, or 12% of HSE06's gap. From the vacuum, the 2 functionals' (+1/0) levels span 0.16 eV, or 6% of HSE06's gap. From the vacuum, the 2 functionals' (0/-1) levels span 0.21 eV, or 8% of HSE06's gap. From the vacuum, the 4 functionals' (-1/-2) levels span 0.28 eV, or 11% of HSE06's gap.", "states": [{"charge": 2, "method": "HSE06", "net_spin_μB": 0, "structure": "One Sn lies 1.44 Å along the normal and 0.65 Å sideways from a site of Sn, with 4 S at 2.37 (×3) and 2.50 Å. From it, that site's other neighbours are 1 S at 3.93 Å. One Si lies 0.97 Å inwards and 0.86 Å sideways from a site of S, with 2 S at 2.17 Å and 2 Sn at 2.53 and 2.88 Å. Those two sites are 2.56 Å apart. Of the host's atoms, these have drawn apart: S–Sn from 2.56 to 3.34 Å, S–Sn from 2.56 to 3.52 Å and S–Sn from 2.56 to 3.86 Å. The sheet bends by 0.8 Å across the cell.", "Bader_charges_e": ["Sn +1.60", "Si +1.20"], "one_electron_levels_in_the_gap_eV": {"HSE06": ["0.33: filled, 70% on S, 16% on Sn, 14% on Si"], "r²SCAN+rVV10 with spin–orbit coupling": ["0.29 (×2): filled", "1.79 (×2): empty"]}, "charge_correction_eV": 2.46, "nearest_atoms": ["Sn 0.55 -1.16 -1.82", "Si -0.55 0.65 0.41", "S 1.59 -1.73 0.38", "S -1.43 -0.95 1.57", "S -1.33 0.29 -1.59", "S 2.28 0.35 -2.41", "S 0.02 -3.40 -2.38", "Sn -2.05 2.68 0.62", "Sn 1.71 2.32 -0.22", "S -0.20 3.52 -1.35", "Sn 1.93 -4.08 -0.67", "Sn 3.79 -0.82 -0.66", "Sn -3.75 -0.67 0.78", "S 1.81 4.32 1.42", "S 3.58 1.10 1.02", "S 3.82 -3.02 -2.00", "S -3.91 1.52 2.03", "Sn -1.86 -4.21 -0.45", "S -1.85 4.76 1.81"]}, {"charge": 1, "method": "HSE06", "net_spin_μB": 1, "structure": "One Sn lies 1.48 Å along the normal and 0.75 Å sideways from a site of Sn, with 4 S at 2.34, 2.38 (×2) and 2.50 Å. From it, that site's other neighbours are 1 S at 3.99 Å. One Si lies 1.00 Å inwards and 0.91 Å sideways from a site of S, with 2 S at 2.16 and 2.18 Å and 2 Sn at 2.53 and 2.88 Å. Those two sites are 2.56 Å apart. Of the host's atoms, these have drawn apart: S–Sn from 2.56 to 3.14 Å, S–Sn from 2.56 to 3.35 Å and S–Sn from 2.56 to 3.52 Å (×2). The sheet bends by 0.7 Å across the cell.", "largest_moments_μB": ["Sn 0.29", "S 0.21", "S 0.19", "S 0.06"], "Bader_charges_e": ["Sn +1.59", "Si +1.22"], "one_electron_levels_in_the_gap_eV": {"HSE06": ["0.35: up, filled, 69% on S, 17% on Sn, 14% on Si", "1.35: up, filled, 64% on S, 35% on Sn", "0.36: down, filled, 69% on S, 17% on Sn, 14% on Si", "2.26: down, empty, 63% on S, 36% on Sn"], "r²SCAN+rVV10 with spin–orbit coupling": ["0.31 (×2): filled", "1.24: filled", "1.70: empty"]}, "charge_correction_eV": 0.65, "nearest_atoms": ["Sn 0.61 -1.19 -1.90", "Si -0.58 0.62 0.30", "S 1.56 -1.71 0.35", "S -1.50 -0.94 1.48", "S -1.31 0.22 -1.71", "S 0.23 -3.41 -2.52", "S 2.31 0.40 -2.40", "Sn -2.07 2.67 0.44", "Sn 1.69 2.30 -0.31", "Sn 1.92 -4.09 -0.68", "S -0.20 3.55 -1.46", "Sn 3.78 -0.81 -0.62", "S 1.77 4.32 1.35", "Sn -3.82 -0.69 0.58", "S 3.55 1.14 1.01", "Sn -1.82 -4.00 -0.22", "S 3.85 -3.00 -1.98", "S -3.92 1.51 1.87", "S -1.87 4.72 1.69"]}, {"charge": 0, "method": "HSE06", "net_spin_μB": 0, "structure": "One Si lies 1.68 Å inwards and 0.39 Å sideways from a site of S, with 1 S at 2.15 Å and 3 Sn at 2.52 (×2) and 2.57 Å. Of the host's atoms, these have drawn apart: S–Sn from 2.56 to 3.25 Å (×2) and S–Sn from 2.56 to 3.43 Å (×2). The sheet bends by 0.4 Å across the cell.", "Bader_charges_e": ["Si +0.81"], "one_electron_levels_in_the_gap_eV": {"HSE06": ["0.11 (×2): filled, 92% on S, 7% on Sn", "0.14: filled, 90% on S, 8% on Sn", "0.48: filled, 76% on S, 17% on Sn, 7% on Si", "1.08: filled, 61% on S, 21% on Sn, 18% on Si"]}, "nearest_atoms": ["Si -0.17 -0.10 -0.20", "S -1.67 -0.96 -1.47", "Sn 0.26 -2.40 0.72", "Sn -1.95 1.43 0.72", "Sn 2.02 1.17 -0.68", "S 2.17 -1.13 -1.83", "S 0.10 2.45 -1.83", "S 3.71 0.13 1.10", "S 1.96 3.15 1.10", "Sn -3.43 -1.98 0.14", "S -3.70 0.05 1.79", "S -1.81 -3.23 1.79", "S -1.64 3.62 1.66", "S 2.31 -3.23 1.66"], "next_states_found": [{"higher_by_eV": {"HSE06": 0.08}, "net_spin_μB": 0, "structure": "One Sn lies 1.54 Å along the normal and 0.80 Å sideways from a site of Sn, with 4 S at 2.33, 2.39 (×2) and 2.49 Å. One S lies 0.17 Å outwards and 1.02 Å sideways from a site of S, with 1 Si at 2.14 Å and 1 Sn at 2.54 Å. From it, that site's other neighbours are 1 Sn at 3.43 Å. One S lies 0.87 Å outwards and 0.70 Å sideways from a site of S, with 2 Sn at 2.33 and 2.59 Å. From it, that site's other neighbours are 1 Sn at 3.28 Å. One Si lies 1.02 Å inwards and 0.94 Å sideways from a site of S, with 2 S at 2.14 and 2.18 Å and 2 Sn at 2.53 and 2.88 Å. Of the host's atoms, these have drawn apart: S–Sn from 2.56 to 3.35 Å and S–Sn from 2.56 to 3.48 Å. The sheet bends by 0.6 Å across the cell."}, {"higher_by_eV": {"HSE06": 0.09}, "net_spin_μB": 0, "structure": "One Si lies 1.25 Å from the sheet's middle plane, with 2 S at 2.25 and 2.38 Å and 1 Sn at 2.55 Å. A site of S is empty, and around it Sn–Sn is 3.44, 3.84 and 4.60 Å, against 3.66 Å in the perfect sheet. Of the host's atoms, these have drawn apart: S–Sn from 2.56 to 3.11 Å, S–Sn from 2.56 to 3.33 Å and S–Sn from 2.56 to 3.45 Å. The sheet bends by 0.3 Å across the cell."}]}, {"charge": -1, "method": "HSE06", "net_spin_μB": 1, "structure": "One Si lies 0.05 Å outwards from a site of S, with 3 Sn at 2.59 Å.", "largest_moments_μB": ["Si 0.60", "S 0.09", "S 0.09", "S 0.09"], "Bader_charges_e": ["Si -0.01"], "one_electron_levels_in_the_gap_eV": {"HSE06": ["0.08: up, filled, 93% on S, 8% on Sn", "0.80 (×3): up, filled, 55% on S, 31% on Si, 15% on Sn", "0.08: down, filled, 92% on S, 7% on Sn", "0.12 (×2): down, filled, 92% on S, 8% on Sn", "0.93 (×2): down, filled, 61% on S, 22% on Si, 18% on Sn", "2.40: down, empty, 43% on S, 39% on Si, 18% on Sn"], "r²SCAN+rVV10 with spin–orbit coupling": ["0.09 (×2): filled", "0.12 (×2): filled", "0.71: filled", "0.76 (×2): filled", "0.85 (×2): filled", "1.88: empty"]}, "charge_correction_eV": 0.58, "nearest_atoms": ["Si 0.00 0.00 1.58", "Sn -1.86 1.07 0.13", "Sn 1.85 1.07 0.13", "Sn 0.00 -2.14 0.12", "S 0.00 2.18 -1.38", "S -1.89 -1.09 -1.39", "S 1.89 -1.09 -1.39", "S 1.92 -3.26 1.55", "S -1.93 -3.26 1.55", "S 3.79 -0.04 1.55", "S 1.86 3.30 1.55", "S -1.86 3.30 1.55", "S -3.79 -0.04 1.55"], "next_states_found": [{"higher_by_eV": {"HSE06": 0.46}, "net_spin_μB": 1, "structure": "One Sn lies 1.55 Å along the normal and 0.83 Å sideways from a site of Sn, with 4 S at 2.34, 2.38 (×2) and 2.49 Å. From it, that site's other neighbours are 1 S at 4.24 Å. One S lies 0.85 Å outwards and 0.73 Å sideways from a site of S, with 2 Sn at 2.34 and 2.59 Å. From it, that site's other neighbours are 1 Sn at 3.24 Å. One Si lies 0.88 Å inwards and 1.04 Å sideways from a site of S, with 2 S at 2.16 and 2.21 Å and 1 Sn at 2.58 Å. From it, that site's other neighbours are 1 Sn at 3.02 Å. Of the host's atoms, these have drawn apart: S–Sn from 2.56 to 3.03 Å, S–Sn from 2.56 to 3.26 Å, S–Sn from 2.56 to 3.35 Å and S–Sn from 2.56 to 3.46 Å. The sheet bends by 0.7 Å across the cell."}, {"higher_by_eV": {"HSE06": 0.48}, "net_spin_μB": 1, "structure": "One Si lies 1.73 Å inwards and 0.37 Å sideways from a site of S, with 1 S at 2.11 Å and 3 Sn at 2.53 (×2) and 2.55 Å. Of the host's atoms, these have drawn apart: S–Sn from 2.56 to 3.27 Å, S–Sn from 2.56 to 3.28 Å, S–Sn from 2.56 to 3.44 Å and S–Sn from 2.56 to 3.45 Å. The sheet bends by 0.4 Å across the cell."}]}, {"charge": -2, "method": "HSE06", "net_spin_μB": 0, "structure": "One Si lies 0.28 Å outwards from a site of S, with 3 Sn at 2.64 Å.", "Bader_charges_e": ["Si +0.06"], "one_electron_levels_in_the_gap_eV": {"HSE06": ["0.10: filled, 92% on S, 8% on Sn", "0.20 (×3): filled, 92% on S, 8% on Sn", "1.08 (×2): filled, 61% on S, 20% on Sn, 19% on Si", "1.21: filled, 45% on Si, 40% on S, 15% on Sn"], "r²SCAN+rVV10 with spin–orbit coupling": ["0.09 (×2): filled", "0.22 (×6): filled", "1.03 (×4): filled", "1.16 (×2): filled"]}, "charge_correction_eV": 2.42, "nearest_atoms": ["Si 0.00 0.00 1.80", "Sn 0.00 -2.01 0.09", "Sn -1.74 1.01 0.09", "Sn 1.74 1.01 0.09", "S -1.93 -1.12 -1.48", "S 0.00 2.23 -1.48", "S 1.93 -1.11 -1.48", "S 1.83 3.32 1.57", "S -1.96 -3.24 1.57", "S -1.83 3.32 1.56", "S -3.79 -0.07 1.56", "S 1.96 -3.24 1.56", "S 3.79 -0.07 1.56"]}], "lowest_neutral_shapes_of_the_search": [{"method": "r²SCAN+rVV10, roughly, in the small cell", "above_the_lowest_eV": 0.0, "net_spin_μB": 0, "structure": "One Si lies 1.76 Å inwards and 0.37 Å sideways from a site of S, with 1 S at 2.15 Å and 3 Sn at 2.51 (×2) and 2.55 Å. Of the host's atoms, these have drawn apart: S–Sn from 2.57 to 3.24 Å, S–Sn from 2.57 to 3.27 Å, S–Sn from 2.57 to 3.44 Å and S–Sn from 2.57 to 3.46 Å. The sheet bends by 0.2 Å across the cell."}, {"method": "r²SCAN+rVV10, roughly, in the small cell", "above_the_lowest_eV": 0.2, "net_spin_μB": 2, "structure": "One Si lies 0.09 Å outwards from a site of S, with 3 Sn at 2.60, 2.67 and 2.78 Å."}, {"method": "r²SCAN+rVV10, roughly, in the small cell", "above_the_lowest_eV": 0.22, "net_spin_μB": 0, "structure": "One Si lies 1.23 Å from the sheet's middle plane, with 2 S at 2.27 and 2.39 Å and 1 Sn at 2.53 Å. A site of S is empty, and around it Sn–Sn is 3.43, 3.72 and 4.53 Å, against 3.66 Å in the perfect sheet. Of the host's atoms, these have drawn apart: S–Sn from 2.57 to 3.04 Å, S–Sn from 2.57 to 3.32 Å and S–Sn from 2.57 to 3.44 Å. The sheet bends by 0.2 Å across the cell."}, {"method": "r²SCAN+rVV10, roughly, in the small cell", "above_the_lowest_eV": 0.27, "net_spin_μB": 0, "structure": "One Si lies 0.29 Å inwards from a site of S, with 3 Sn at 2.55 Å."}], "the_same_neutral_atoms_as_another_defect": {"lower_by_eV": {"HSE06": 0.65}, "method": "HSE06", "net_spin_μB": 0, "structure": "One Si lies 0.41 Å beyond the sheet's outer plane of atoms, in line with a site of Sn along the normal, with 2 S at 2.28 and 2.30 Å and 1 Sn at 2.57 Å. A site of S is empty, and around it Sn–Sn is 3.59, 3.86 and 3.89 Å, against 3.66 Å in the perfect sheet. Of the host's atoms, these have drawn apart: S–Sn from 2.56 to 3.05 Å, S–Sn from 2.56 to 3.26 Å and S–Sn from 2.56 to 3.34 Å. The sheet bends by 0.3 Å across the cell."}, "run_times": ["r²SCAN+rVV10 single point in our DFT code (36 atoms): 12 s on 4 vCPUs (AMD EPYC).", "r²SCAN+rVV10 rough relaxations of the search, up to eight in turn, in our DFT code, 16 runs (36 atoms): 28 to 1,305 s each on 4 vCPUs (AMD EPYC, Intel Xeon).", "relaxations with a learned potential, and not DFT (36 atoms): 9 s on one shared H100.", "relaxations with the learned potential PET-MAD, and not DFT (36 atoms): 127 s on 16 vCPUs (AMD EPYC).", "r²SCAN+rVV10 single point in our DFT code, 7 runs (108 atoms): 27 to 72 s each on 16 vCPUs (AMD EPYC, Intel Xeon).", "r²SCAN+rVV10 relaxation in our DFT code, 14 runs (108 atoms): 59 to 452 s each on 16 vCPUs (AMD EPYC, Intel Xeon).", "HSE06 single point in our DFT code (108 atoms): 14 s on one H100.", "HSE06 relaxation in our DFT code, 17 runs (108 atoms): 11 to 28 s each on one H200.", "HSE06 relaxation in our DFT code, 4 runs (108 atoms): 137 to 330 s each on 16 vCPUs (AMD EPYC, Intel Xeon).", "r²SCAN+rVV10 search for a lower electronic state in our DFT code, 7 runs (108 atoms): 86 to 192 s each on 16 vCPUs (AMD EPYC, Intel Xeon).", "HSE06 search for a lower electronic state in our DFT code, 6 runs (108 atoms): 22 to 28 s each on one H200.", "screened hybrid single point in our DFT code (108 atoms): 26 s on one H200.", "screened hybrid single point with a search for a lower electronic state in our DFT code, 5 runs (108 atoms): 31 to 69 s each on one H200.", "rev-vdW-DF2 single point in our DFT code (108 atoms): 23 s on 16 vCPUs (AMD EPYC).", "rev-vdW-DF2 relaxation with a search for a lower electronic state in our DFT code, 5 runs (108 atoms): 68 to 232 s each on 16 vCPUs (AMD EPYC, Intel Xeon).", "r²SCAN+rVV10 spin–orbit single point in our DFT code (108 atoms): 13 s on one H200.", "r²SCAN+rVV10 spin–orbit single point with a search for a lower electronic state in our DFT code, 5 runs (108 atoms): 10 to 21 s each on one H200.", "HSE06 search for a lower electronic state in our DFT code (108 atoms): 1,734 s on 16 vCPUs (AMD EPYC 9755)."]}